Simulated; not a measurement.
{"formula": "WMoRuRh", "space_group": "Pmmm", "property": "optical response and colour of a metal", "method": {"name": "r²SCAN", "program": "dft", "known_error": "In our tests on 21 metals, its reflectance near 633 nm missed the measured one by 4 percentage points in the median, but by 19 to 28 in copper, TiN and AuAl₂, and in an earlier test by 38 in VN."}, "notes": ["The spectrum is that of independent particles, without local fields or spin–orbit coupling. The free electrons' damping isn't calculated, but taken as 0.1 eV. The transitions between bands are smeared by 0.1 eV, and their lifetimes, which would smooth peaks and dips, are left out.", "A reflectance is a flat surface's at normal incidence, and the colour is that of its mirror reflection in daylight. They and ε are means over polarisations. The film is free-standing and has that mean ε, and the sunlight is AM1.5G. The sphere is far smaller than the wavelength, and a value for a range is a mean over photon energy.", "The lowest plasmon is taken as the first energy at which ε₁ rises through zero with an ε₂ under 2, or under 5 if that zero is sharp. The strongest peak of energy loss can lie far higher. Over 8 eV ε₁ often grazes zero, so the plasmon can be many eV wide, and another zero could have counted. Its energy hasn't been tested against measurement."], "structure": {"cell": {"a": 3.827, "b": 3.903, "c": 3.909}, "sites": [["W", "1a", 0, 0, 0], ["Mo", "1g", 0, 0.5, 0.5], ["Ru", "1d", 0.5, 0, 0.5], ["Rh", "1f", 0.5, 0.5, 0]], "relaxed_in": "r²SCAN", "starting_structure": "a calculated one from the Alexandria database"}, "values": {"unscreened_plasma_energy_of_free_electrons_eV": 7.78, "least_unscreened_plasma_energy_over_polarisations_eV": 7.42, "polarisation_of_plasmon_and_onset": "none, as they are those of the mean ε", "lowest_plasmon_eV": 10.22, "interband_onset_eV": null, "reflectance_percent": {"450 nm": 62, "550 nm": 63, "633 nm": 65, "650 nm": 65}, "permittivity_at_633_nm": {"ε1": -4.1, "ε2": 38}, "interband_ε2": {"0.5 eV": 53, "0.75 eV": 31, "1 eV": 27, "1.25 eV": 31, "1.5 eV": 39, "2 eV": 36, "3 eV": 30, "5 eV": 15}, "plasmonic_quality_−ε1/ε2_at_633_nm": 0.11, "colour_CIELAB": {"L*": 84, "a*": 1, "b*": 1, "C*": 2}, "sunlight_absorbed_by_an_opaque_piece_percent": 32, "daylight_through_a_10_nm_film_percent": 12, "width_of_hyperbolic_range_eV": 0.0, "absorption_of_a_small_sphere_in_water_um2_per_um3": {"400 to 700 nm": 8.1, "700 to 1350 nm": 3.6}, "mean_interband_ε2_from_800_to_2500_nm": 33}, "ground_state": {"method": "r²SCAN", "program": "dft", "energy_above_hull_meV_per_atom": 82, "magnetic_order": "none"}, "notes_on_the_results": {"notes": ["The free electrons' plasma energy is 7.78 eV (7.4 along a, 7.8 along b and 8.1 along c). The mean ε₁ first rises through zero at 1.41 eV, but with an ε₂ of 38 that is too damped to count as a plasmon. The lowest zero that is sharp, or has little loss, is the plasmon at 10.22 eV.", "Up to 8 eV, the mean ε₂ of the transitions between bands has a local peak of 39 at 1.6 eV. It is already over 1 at 0.3 eV, the lowest energy that is looked at, so no onset is given. A clear window, in which it stays under 1 just above the plasmon, is looked for only where the plasmon lies under 5 eV.", "At 633 nm, by axis, ε is 2.5 + 35i along a, −8.4 + 40i along b and −6.3 + 40i along c. Depending on the polarisation, it reflects 61% along a, 68% along b and 67% along c, a contrast of 6 points by the unrounded values.", "The absorption of a small sphere of it in water has no strong, clear peak between 0.5 and 5 eV, but rises to 31 μm² per μm³ by 5 eV. The sphere's plasmon needs ε₁ near −3.5 and a small ε₂.", "From 1.32 eV to 2.68 eV, ε₁ is negative for one polarisation and positive for another. But to count as hyperbolic it has to be larger in size than ε₂ in both, and no such range is 0.05 eV wide. Within that stretch it comes nearest at 1.72 eV, where ε is 8.0 + 33i along a, −8.7 + 43i along b and −3.8 + 43i along c."]}, "run_times": {"this_property": ["r²SCAN single point with independent-particle optics (4 atoms, 1,024 k-points, 71 bands, k·p interpolation between the k-points): 69 s on 4 vCPUs (AMD EPYC)."]}}